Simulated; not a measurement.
{"formula": "CrCoIr6", "space_group": "P4/mmm", "property": "magnetic ground state among collinear orders", "method": {"name": "r²SCAN", "program": "dft", "known_error": "On metals of V to Ni other than oxides and halides in our tests, it told rightly whether a magnet has a net moment or is an antiferromagnet in 82 of 96, made strong magnets' net moments 14% too large on average, and gave moments to 13 of 22 that have no magnetic order. Its competing phases and elements may have used any of our builds. Put on one zero, their energies agreed within 0.13 meV per atom in nine of ten, but about one magnetic run in fifty ended in another state."}, "notes": ["The moments are spins alone, and a site's is that within a sphere whose radius is about 0.4 of its atom's shortest bond.", "A label such as Ir1 counts that element's sites, in the structure's order.", "The values with spin–orbit coupling rest on a further run, with no atom moved and the spins started along c. All the others leave it out.", "Moments that are too large can reverse the polarisation's sign, as they do in iron.", "r²SCAN puts the magnetic metals Cr, Fe and Co too low in energy beside many of their compounds, so one that has been made can seem unstable, most of all where that element is among its competing phases.", "In our tests r²SCAN made most magnetic metals' net moments too large, a few by over half. A weak moment can be several times too large, and even a large one may not be real."], "caution": "Some of these results are doubtful; see the notes after them.", "structure": {"cell": {"a": 5.374, "c": 3.79}, "sites": [["Cr", "1a", 0, 0, 0], ["Co", "1c", 0.5, 0.5, 0], ["Ir", "2f", 0, 0.5, 0], ["Ir", "4k", 0.2509, 0.2509, 0.5]], "relaxed_in": "r²SCAN", "starting_structure": "a calculated one from the Alexandria database"}, "values": {"magnetic_order": "ferrimagnetic", "kind_of_order_is_decided_in_this_method": true, "net_moment_μB_per_formula_unit": 1.62, "magnetisation_T": 0.17, "site_moments_μB": {"Cr": -2.32, "Co": 2.07, "Ir1": 0.32, "Ir2": 0.36}, "spin_polarisation_at_fermi_level_percent": -27, "with_spin_orbit": {"sizes_of_spin_moments_μB": {"Cr": 2.32, "Co": 2.03, "Ir": 0.33}, "net_spin_moment_μB_per_formula_unit": 1.51}, "without_it_on_the_same_k_points": {"sizes_of_spin_moments_μB": {"Cr": 2.32, "Co": 2.07, "Ir": 0.34}, "net_spin_moment_μB_per_formula_unit": 1.6}, "list_of_orders": [{"order": "the ground state's order (spins opposed in none of the Cr–Cr pairs at 3.79 Å, none of the Co–Co pairs at 3.79 Å, all of the Co–Cr pairs at 3.79 Å and none of the Cr–Cr pairs at 5.36 Å)", "energy_meV_per_magnetic_atom": -119}, {"order": "spins opposed in all of the Cr–Cr pairs at 3.79 Å, all of the Co–Co pairs at 3.79 Å, none of the Co–Cr pairs at 3.79 Å and none of the Cr–Cr pairs at 5.36 Å", "energy_meV_per_magnetic_atom": -104}, {"order": "spins opposed in none of the Cr–Cr pairs at 3.79 Å, all of the Co–Co pairs at 3.79 Å, half of the Co–Cr pairs at 3.79 Å and all of the Cr–Cr pairs at 5.36 Å", "energy_meV_per_magnetic_atom": -63}, {"order": "parallel spins (1.9 μB on Cr)", "energy_meV_per_magnetic_atom": 0}]}, "ground_state": {"method": "r²SCAN", "program": "dft", "energy_above_hull_meV_per_atom": 33}, "notes_on_the_results": {"notes": ["By their coarse meshes of k-points, the list's energies can be several meV off.", "The polarisation is averaged over about 0.1 eV, and is negative since it favours the minority spin.", "Spins are opposed in all of the Co–Cr pairs at 3.80 Å and in all at 5.37 Å.", "This is the lowest state found from 16 collinear starts. The list's distances and energies, per Cr or Co atom, are from rougher runs with fewer k-points, on the structure relaxed from parallel spins. With the two compared states relaxed and with the full k-points, this state lies 118 meV per Cr or Co atom below parallel spins. The list leaves out further states, from −57 up."]}}